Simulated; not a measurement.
{"formula": "AgSnP2Se6", "space_group": "C2", "property": "one free layer's structure and bands, and the energy to peel it off the crystal", "method": {"name": "r²SCAN+rVV10", "program": "dft", "known_error": "In our tests its exfoliation energies lay within the wide scatter of measurements for three crystals and 35% under the one measurement for a fourth, and of gapless layers only graphene has been compared, whose work function it put 0.3 eV too low."}, "notes": ["The layer's values leave out spin–orbit coupling.", "The shortest contact between the crystal's layers is Se–Se.", "The layer was relaxed with about 14 Å of vacuum between its images, keeping its symmetry, and wasn't tested for distortions or unstable vibrations. Its cell is converged to about 0.3% by its stress, with any steps made between relaxations in fixed cells.", "The space group and the ground state are the bulk crystal's, as are the sizes of the errors in the later notes, though their warnings about the method hold for the layer too."], "structure": {"free_layer": {"layer_group_in_its_standard_setting": "p312", "cell": {"a": 6.581, "b": 6.581, "gamma": 120.0}, "columns": ["element", "x", "y", "height_Å"], "atoms": [["Ag", 0.6667, 0.3333, 0.0], ["Sn", 0.3333, 0.6667, 0.0], ["P", 0.0, 0.0, -1.131], ["P", 0.0, 0.0, 1.131], ["Se", 0.3197, 0.0037, -1.771], ["Se", 0.684, 0.6803, -1.771], ["Se", 0.9963, 0.316, -1.771], ["Se", 0.3197, 0.316, 1.771], ["Se", 0.684, 0.0037, 1.771], ["Se", 0.9963, 0.6803, 1.771]], "relaxed_in": "r²SCAN+rVV10"}, "bulk_crystal": {"cell": {"a": 6.568, "b": 11.387, "c": 7.095, "beta": 107.9}, "sites": [["Ag", "2a", 0, 0, 0], ["Sn", "2a", 0, 0.6642, 0], ["P", "4c", 0.0547, 0.3313, 0.1681], ["Se", "4c", 0.2429, 0.1714, 0.2641], ["Se", "4c", 0.2349, 0.3335, 0.7403], ["Se", "4c", 0.2479, 0.4896, 0.2665]], "relaxed_in": "r²SCAN+rVV10", "starting_structure": "a calculated one, made by putting other elements into a structure from the Materials Project or the Crystallography Open Database and relaxing it with the learned potential PET-OMat"}}, "values": {"exfoliation_energy_meV_per_Å2": 17.5, "exfoliation_energy_meV_per_atom": 66, "layer_band_gap_eV": 0.0, "layer_states_at_fermi_level_per_eV_per_atom": 0.46, "layer_work_function_eV": 5.13, "layer_magnetic_order": "none", "layer_thickness_between_outermost_nuclei_Å": 3.54, "layer_strain_when_freed_percent": {"least": 0.1, "greatest": 0.2}, "layer_spacing_in_the_crystal_Å": 6.75, "shortest_contact_between_layers_Å": 3.83}, "ground_state": {"method": "r²SCAN+rVV10", "program": "dft", "energy_above_hull_meV_per_atom": 18, "magnetic_order": "none"}, "run_times": {"this_property": ["r²SCAN+rVV10 single point, 10 runs (10 atoms): from 16 s (81 k-points, cell with vacuum) to 2.1 min (810 k-points) on 16 vCPUs, summing to 10 min.", "r²SCAN+rVV10 single point (10 atoms, 81 k-points, cell with vacuum): 32 s on 4 vCPUs (Intel Xeon).", "r²SCAN+rVV10 relaxation in a fixed cell, 4 runs (10 atoms, 81 k-points, cell with vacuum, 5 steps): 28 to 50 s each on 16 vCPUs (Intel Xeon), summing to 2.7 min.", "r²SCAN+rVV10 single point with band energies (10 atoms, 81 k-points, bands at 54 k-points, cell with vacuum): 39 s on 16 vCPUs (Intel Xeon).", "Together these used 3.7 vCPU-hours."]}}